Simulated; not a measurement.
{"formula": "RhSb2O6", "space_group": "P4_2/mnm", "property": "electric field gradients and quadrupole couplings", "method": {"name": "r²SCAN", "program": "dft", "known_error": "In our tests on 74 crystals, 83 quadrupole couplings of various elements lay typically 10% from the measured ones, and within 25% four times in five, though small ones can be far off."}, "notes": ["The gradients are for atoms at rest. Vzz is the tensor's principal value of largest size. A coupling is the size of eQVzz/h, for the isotope's tabulated quadrupole moment Q (Stone, IAEA, INDC(NDS)-0833, 2021). A site's number counts its element's sites in the structure's order.", "Spin–orbit coupling is left out, which can move the gradients at and beside Sb. In our tests it moved some heavy elements' by next to nothing, and Bi's in Bi₂Se₃ by over half."], "caution": "Some of these results are doubtful; see the notes after them.", "structure": {"cell": {"a": 4.735, "c": 9.537}, "sites": [["Rh", "2a", 0, 0, 0], ["Sb", "4e", 0, 0, 0.3334], ["O", "4f", 0.3078, 0.3078, 0], ["O", "8j", 0.3068, 0.3068, 0.332]], "relaxed_in": "r²SCAN", "starting_structure": "a guess, made by putting other elements into another crystal's structure, and relaxing or resizing it with learned potentials"}, "values": {"sites": {"Rh": {"Vzz_1e21_V_per_m2": -10.3, "asymmetry": 0.74}, "Sb": {"Vzz_1e21_V_per_m2": -6.75, "asymmetry": 0.38, "Vzz_axis": "along c", "isotope": "121Sb", "quadrupole_coupling_size_MHz": 88.7, "highest_NQR_line_MHz": 25.9}, "O1": {"Vzz_1e21_V_per_m2": -14.0, "asymmetry": 0.27, "isotope": "17O", "quadrupole_coupling_size_MHz": 8.68, "highest_NQR_line_MHz": 2.57}, "O2": {"Vzz_1e21_V_per_m2": -13.3, "asymmetry": 0.3, "isotope": "17O", "quadrupole_coupling_size_MHz": 8.22, "highest_NQR_line_MHz": 2.42}}}, "ground_state": {"method": "r²SCAN", "program": "dft", "energy_above_hull_meV_per_atom": 85, "magnetic_order": "none"}, "notes_on_the_results": {"notes": ["By Löwdin's projections, Sb's p orbital along the axis of Vzz holds 0.57 electrons, and the two across it 0.57 each on average. These counts move charge from anions to cations, so they compare only between sites with like neighbours, and to about 0.03 electron. In our tests an imbalance of under 0.2 electron followed the gradient poorly.", "At Rh, O1 and O2, a coarser mesh of k-points may change the gradient by up to a quarter, or by 0.04 × 10²¹ V/m² where it is small."]}, "run_times": {"this_property": ["r²SCAN single point with electric field gradients (18 atoms, 968 k-points): 11 s on 16 vCPUs (AMD EPYC).", "r²SCAN single point with electric field gradients (18 atoms, 432 k-points): 24 s on 4 vCPUs (AMD EPYC).", "r²SCAN single point (18 atoms, 432 k-points): 36 s on 4 vCPUs (AMD EPYC).", "Together these used 6.9 vCPU-minutes."]}}